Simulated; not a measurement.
{"material": "amorphous SiO₂/largely crystalline HfO₂ with an oxide layer of Pr, at 3.6×10¹⁴ cations/cm²", "family": "thinner and thicker dipole layers between amorphous silica and largely crystalline hafnia", "design": {"dopant": "Pr", "codopant": null, "share": 50, "cations": 4}, "added_cations_1e14_per_cm2": {"Pr": 3.63}, "method": "Learned potentials made this structure. NEP89 quenched the two films, and PET-MAD relaxed them, and then, with every mass set to 25 u, melted the middle of the stack at 5000 K, held it at 3200 K for 4.5 ps, cooled it to 1400 K in 9 ps and then to 100 K, and relaxed it. r²SCAN in our DFT code at 500 eV (PAW, Γ point, dipole correction) then relaxed it for up to 12 steps, towards 0.12 eV/Å. Atoms tagged 0 stayed where the potentials put them, and those tagged 2 moved as one body. The undoped stacks' and crystalline oxides' values were calculated beforehand in our DFT code, with the same PAW files. A threshold shift is the vacuum step of a blank, which is the same stack with a layer of HfO₂, less this stack's. The learned potential is poor for open 4f shells, so it melted La in place of Pr, and only the DFT relaxation tells the two apart. There Pr is trivalent, with its 4f electrons held in the core, so their levels are left out of the gap. The blank's layer has as many cations as this one. What HSE06 adds to the blank is taken from a blank with eight. No cell was tested for whether bonds still join the silica to the hafnia.", "check_against_measurements": "At this dose the method failed its check. With La, Al and Y, mean shifts from the blank were 0.165 V off, where predicting no shift gives 0.166, though the three came out in the measured order. From the stack with no layer, which wasn't the check's zero, they were 0.05 V off. The measured values were interpolated or scaled from other doses, and the other elements and quantities are unchecked at this one. No measured shift was compared for Pr.", "limits": "There is no silicon channel, gate metal or fixed charge, and the layer was put at the interface by hand. The potentials have no explicit long-range electrostatics. PET-MAD's energies favour large dipoles more than r²SCAN's do, so it probably exaggerates differences between layers. The slab's free faces can set its gap. The melt's height is fixed by an assumed volume for each oxide, which the added thickness mostly repeats.", "note": "This is one small glass. Its step scatters from glass to glass by 0.6 to 1.2 V, depending on the layer, so only the mean of many is a prediction. A state's shares are as our DFT code divides it among the atoms, and another division would give other shares.", "caution": "Some of these results are doubtful; see the notes after them.", "zero_of_the_shifts": "The blank only adds HfO₂ to HfO₂, which should shift nothing, yet its vacuum step lies 0.21 ± 0.05 V from that of the stack with no layer, for an unknown cause. So the zero of these shifts is unsure by about that much, and those from the blank were mostly more negative than the measured ones.", "threshold_shift_of_all_cells_V": {"mean": -0.309, "standard_error": 0.072, "cells": 127, "mean_from_the_stack_with_no_layer": -0.095}, "r2SCAN": {"vacuum_step_hafnia_less_silica_eV": -1.083, "slab_gap_eV": 4.223, "highest_filled_state_shares": {"O": 0.94, "Si": 0.0, "Hf": 0.04, "Pr": 0.01}, "lowest_empty_state_shares": {"O": 0.4, "Si": 0.0, "Hf": 0.6, "Pr": 0.0}, "threshold_shift_V": 0.398, "largest_force_left_eV_per_angstrom": 0.644, "dopants": {"Pr": {"effective_coordination_number": 5.3, "oxygen_bond_angstrom": 2.404, "share_of_its_oxygens_on_Si": 0.62, "share_of_its_oxygens_on_Hf": 0.44}}, "Si_O_Si_bridges": 40, "oxygens_on_one_Si": 16, "O_O_bonds": 0}, "structure_from_the_learned_potentials": {"cell_angstrom": [10.5, 10.5, 28.0], "elements": "O O O Si O Si Si Si O O O O O O Si O Si Si O O O O O O Si O Si O O Si Si Si O Si O O O Si Si O O O O O O O O Si O O O Si O Si O O O O O O Si O Si O Si O Si O Si O Si O O O O O O O Hf O O O O O O Hf Hf Hf O Hf O Hf O O Hf O O O O O O O O O O Hf O O Hf O O O O Hf O Hf Hf O O O O Hf O Hf O O Hf O O O Hf Hf O O Hf Hf Hf Hf O Hf Hf O O Hf Pr O Pr Pr O O O O O Pr", "tags": "1010001111111110011110001100010101011111001110111010111000000010011100001121121121221222111112221212112112221122111122222121122111112122222122211111111111", "positions_angstrom": [[5.805, 7.653, 11.504], [4.009, 0.845, 5.821], [1.785, 10.012, 11.943], [4.506, 9.771, 5.936], [3.148, 3.468, 6.288], [2.521, 4.906, 6.884], [3.243, 4.886, 9.827], [9.257, 2.962, 9.305], [7.12, 1.024, 14.723], [8.144, 3.265, 10.485], [3.432, 8.312, 10.912], [9.966, 6.231, 13.309], [1.782, 5.306, 10.417], [9.67, 8.922, 12.939], [4.272, 7.788, 18.158], [4.399, 2.02, 8.181], [7.486, 9.611, 6.127], [4.244, 2.054, 9.804], [4.534, 10.114, 12.349], [3.318, 0.833, 10.387], [9.302, 0.748, 11.721], [7.993, 0.663, 5.986], [10.472, 0.589, 6.37], [8.596, 8.468, 5.713], [4.919, 8.988, 11.209], [7.16, 5.755, 10.126], [9.773, 7.464, 6.269], [3.448, 8.718, 5.224], [9.188, 4.302, 8.398], [3.142, 0.485, 11.963], [3.411, 1.947, 6.883], [8.143, 4.865, 11.034], [0.634, 7.739, 5.379], [1.908, 8.455, 11.43], [2.069, 1.305, 7.541], [8.322, 7.73, 18.654], [9.698, 5.308, 10.859], [0.032, 7.71, 13.593], [0.557, 4.404, 11.007], [1.514, 7.625, 12.803], [2.666, 6.396, 6.176], [0.243, 10.16, 8.766], [9.026, 8.913, 10.275], [3.319, 3.332, 10.16], [0.864, 3.918, 12.512], [9.349, 5.873, 6.196], [5.62, 9.729, 9.927], [8.818, 9.686, 11.726], [0.936, 8.065, 10.207], [8.902, 1.745, 8.264], [5.599, 2.111, 10.634], [9.834, 4.478, 6.909], [4.502, 5.634, 10.498], [8.367, 1.94, 15.196], [0.195, 3.02, 10.105], [1.863, 9.152, 7.065], [10.144, 7.732, 7.845], [6.03, 9.548, 5.354], [9.42, 3.087, 6.104], [0.948, 4.583, 7.058], [9.185, 1.55, 6.664], [3.348, 5.159, 8.242], [5.786, 6.578, 10.258], [7.209, 9.273, 7.69], [2.166, 7.961, 5.95], [9.751, 1.009, 15.17], [10.284, 8.668, 9.228], [7.604, 4.864, 12.528], [1.078, 0.036, 7.426], [4.611, 9.432, 7.533], [5.838, 8.989, 8.488], [5.655, 7.423, 8.876], [3.398, 2.22, 17.049], [3.764, 9.192, 17.446], [1.725, 4.245, 22.723], [8.777, 9.394, 16.831], [0.8, 9.58, 17.15], [4.164, 0.736, 22.773], [10.02, 0.662, 17.306], [3.544, 4.513, 15.47], [1.76, 2.498, 20.767], [5.845, 2.44, 17.151], [1.724, 0.745, 22.72], [6.977, 7.739, 22.724], [3.839, 6.405, 17.438], [5.602, 4.239, 21.25], [0.354, 4.241, 21.248], [8.27, 5.988, 22.348], [0.652, 0.714, 19.11], [7.208, 2.543, 18.612], [10.214, 4.384, 15.292], [2.122, 5.938, 18.717], [7.324, 9.789, 12.328], [4.167, 4.238, 22.774], [5.602, 0.737, 21.251], [9.415, 0.741, 22.776], [6.177, 9.839, 16.894], [1.762, 9.489, 20.766], [0.603, 7.719, 19.004], [9.418, 4.24, 22.773], [7.633, 6.937, 14.701], [0.988, 5.908, 17.062], [9.733, 2.492, 20.958], [3.19, 0.685, 18.978], [8.476, 4.156, 18.731], [8.268, 9.488, 22.349], [9.738, 9.493, 20.96], [4.485, 2.488, 20.96], [7.342, 9.509, 18.501], [0.694, 4.282, 19.088], [7.012, 5.99, 20.764], [9.736, 5.99, 20.954], [0.615, 2.443, 17.208], [8.553, 5.272, 14.29], [5.745, 7.784, 18.874], [10.022, 4.255, 17.339], [8.267, 2.49, 22.35], [4.487, 9.487, 20.958], [7.013, 9.484, 20.767], [6.977, 4.242, 22.72], [1.726, 7.738, 22.717], [4.603, 4.208, 17.105], [1.763, 5.986, 20.761], [10.001, 7.718, 17.248], [8.9, 5.974, 17.002], [4.487, 5.987, 20.957], [0.351, 0.743, 21.25], [5.911, 0.725, 19.131], [8.494, 2.547, 16.73], [5.924, 4.206, 19.143], [2.019, 9.52, 18.736], [2.083, 2.446, 18.614], [9.418, 7.738, 22.77], [8.443, 0.754, 18.632], [0.354, 7.739, 21.245], [5.605, 7.737, 21.251], [3.018, 5.987, 22.346], [3.017, 2.489, 22.349], [4.167, 7.737, 22.774], [7.304, 5.848, 18.46], [3.018, 9.486, 22.348], [7.01, 2.488, 20.768], [6.974, 0.738, 22.72], [4.677, 0.718, 17.54], [6.998, 1.72, 12.286], [2.754, 1.605, 13.001], [0.449, 1.724, 13.134], [1.724, 5.325, 14.697], [8.433, 3.039, 14.006], [3.11, 7.762, 19.318], [3.193, 4.213, 18.649], [6.266, 5.353, 16.884], [0.203, 7.792, 15.183], [7.313, 9.11, 14.85]]}, "structure_after_r2SCAN": {"cell_angstrom": [10.5, 10.5, 28.0], "elements": "O O O Si O Si Si Si O O O O O O Si O Si Si O O O O O O Si O Si O O Si Si Si O Si O O O Si Si O O O O O O O O Si O O O Si O Si O O O O O O Si O Si O Si O Si O Si O Si O O O O O O O Hf O O O O O O Hf Hf Hf O Hf O Hf O O Hf O O O O O O O O O O Hf O O Hf O O O O Hf O Hf Hf O O O O Hf O Hf O O Hf O O O Hf Hf O O Hf Hf Hf Hf O Hf Hf O O Hf Pr O Pr Pr O O O O O Pr", "tags": "1010001111111110011110001100010101011111001110111010111000000010011100001121121121221222111112221212112112221122111122222121122111112122222122211111111111", "positions_angstrom": [[5.831, 7.585, 11.493], [4.009, 0.845, 5.821], [1.867, 9.744, 11.972], [4.506, 9.771, 5.936], [3.148, 3.468, 6.288], [2.521, 4.906, 6.884], [3.234, 4.853, 9.803], [9.25, 2.958, 9.29], [7.162, 0.817, 14.48], [8.129, 3.197, 10.462], [3.512, 8.191, 10.797], [9.762, 5.936, 13.505], [1.731, 5.343, 10.217], [9.758, 8.592, 12.765], [4.715, 7.261, 17.706], [4.399, 2.02, 8.181], [7.486, 9.611, 6.127], [4.195, 2.017, 9.815], [4.557, 10.023, 12.306], [3.275, 0.772, 10.383], [9.432, 0.606, 11.704], [7.993, 0.663, 5.986], [10.472, 0.589, 6.37], [8.596, 8.468, 5.713], [4.956, 8.916, 11.172], [7.179, 5.721, 10.167], [9.773, 7.464, 6.269], [3.448, 8.718, 5.224], [9.188, 4.302, 8.398], [3.124, 0.335, 11.949], [3.411, 1.947, 6.883], [8.083, 4.768, 11.104], [0.634, 7.739, 5.379], [1.983, 8.258, 11.303], [2.069, 1.305, 7.541], [8.751, 7.117, 18.206], [9.648, 5.233, 10.946], [0.093, 7.316, 13.379], [0.574, 4.422, 10.902], [1.491, 7.167, 12.463], [2.666, 6.396, 6.176], [0.243, 10.16, 8.766], [9.078, 8.805, 10.197], [3.241, 3.298, 10.138], [1.142, 3.978, 12.332], [9.349, 5.873, 6.196], [5.664, 9.716, 9.928], [8.958, 9.559, 11.646], [1.044, 8.016, 10.031], [8.902, 1.745, 8.264], [5.545, 2.103, 10.628], [9.834, 4.478, 6.909], [4.515, 5.56, 10.482], [8.481, 1.62, 14.936], [0.185, 3.014, 10.073], [1.863, 9.152, 7.065], [10.144, 7.732, 7.845], [6.03, 9.548, 5.354], [9.42, 3.087, 6.104], [0.948, 4.583, 7.058], [9.185, 1.55, 6.664], [3.348, 5.159, 8.242], [5.792, 6.527, 10.238], [7.209, 9.273, 7.69], [2.166, 7.961, 5.95], [9.746, 0.525, 14.877], [10.339, 8.648, 9.179], [7.472, 4.641, 12.558], [1.078, 0.036, 7.426], [4.611, 9.432, 7.533], [5.838, 8.989, 8.488], [5.655, 7.423, 8.876], [3.8, 1.73, 16.59], [4.196, 8.655, 17.0], [2.186, 3.722, 22.282], [9.191, 8.871, 16.524], [1.213, 9.074, 16.758], [4.625, 0.213, 22.332], [10.404, 0.112, 16.921], [3.945, 4.084, 15.002], [2.221, 1.976, 20.325], [6.235, 1.934, 16.819], [2.185, 0.222, 22.278], [7.438, 7.217, 22.282], [4.344, 5.844, 17.018], [6.062, 3.716, 20.808], [0.814, 3.719, 20.806], [8.731, 5.466, 21.906], [1.094, 0.169, 18.704], [7.64, 2.085, 18.218], [10.974, 3.53, 14.91], [2.576, 5.404, 18.286], [7.457, 9.638, 12.218], [4.628, 3.715, 22.332], [6.062, 0.215, 20.809], [9.875, 0.218, 22.334], [6.61, 9.378, 16.553], [2.223, 8.967, 20.324], [1.064, 7.212, 18.599], [9.878, 3.717, 22.332], [7.239, 6.783, 14.513], [1.364, 5.46, 16.659], [10.194, 1.97, 20.516], [3.626, 0.17, 18.529], [8.936, 3.755, 18.329], [8.729, 8.965, 21.908], [10.199, 8.97, 20.518], [4.946, 1.965, 20.519], [7.774, 8.985, 18.118], [1.165, 3.752, 18.627], [7.472, 5.468, 20.323], [10.197, 5.468, 20.513], [0.982, 1.852, 16.834], [8.124, 5.13, 14.464], [6.182, 7.273, 18.44], [10.506, 3.728, 16.85], [8.728, 1.967, 21.909], [4.947, 8.964, 20.516], [7.474, 8.962, 20.325], [7.437, 3.719, 22.279], [2.187, 7.216, 22.276], [4.962, 3.664, 16.577], [2.223, 5.464, 20.32], [10.436, 7.21, 16.863], [9.276, 5.443, 16.337], [4.948, 5.465, 20.516], [0.811, 0.221, 20.809], [6.344, 0.203, 18.719], [8.801, 2.211, 16.416], [6.369, 3.779, 18.661], [2.471, 8.99, 18.301], [2.5, 1.917, 18.173], [9.879, 7.215, 22.328], [8.857, 0.272, 18.226], [0.814, 7.216, 20.804], [6.066, 7.214, 20.809], [3.478, 5.464, 21.904], [3.477, 1.967, 21.907], [4.627, 7.214, 22.332], [7.735, 5.296, 17.993], [3.479, 8.964, 21.906], [7.471, 1.966, 20.326], [7.434, 0.216, 22.279], [5.108, 0.226, 17.121], [7.061, 1.536, 12.154], [2.733, 1.439, 12.996], [0.489, 1.879, 13.116], [2.057, 5.05, 14.273], [8.646, 2.761, 13.81], [3.566, 7.221, 18.876], [3.629, 3.68, 18.192], [6.828, 4.634, 16.225], [0.59, 7.478, 14.886], [7.747, 8.982, 14.556]]}, "notes_on_the_results": {"known_limit": "Where our DFT code holds a lanthanide's 4f shell in the core, it uses pslibrary's PAW files with an added f projector. That projector was set by agreement with VASP, so a repeat in VASP isn't wholly independent. "}, "run_times": ["melt and quench of 2 cells with the learned potential PET-MAD, 64 runs (154 atoms): 2,975 to 7,373 s each on 4 vCPUs (AMD EPYC, Intel Xeon).", "r²SCAN relaxation in our DFT code, 128 runs (154 atoms): 126 to 710 s each on 16 vCPUs (AMD EPYC, Intel Xeon).", "HSE06 single point in our DFT code, 4 runs (154 atoms): 412 to 942 s each on 16 vCPUs (AMD EPYC, Intel Xeon)."]}